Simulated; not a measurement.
{"formula": "Rb2Na2TeS", "space_group": "P4mm", "property": "band gap", "method": {"name": "HSE06, without phonons or spin–orbit coupling, but for the values that name the coupling", "program": "dft", "known_error": "In our tests on 150 semiconductors to which it gave 1 to 4 eV, HSE06 missed the measured gap by 0.3 eV on average, and was up to about 1 eV too narrow in ionic ones."}, "notes": ["The change that spin–orbit coupling makes to the gap is from HSE06 made self-consistent with it.", "In our tests on 16 gaps under 4 eV, HSE06 with the coupling was 0.2 eV narrower than measured on average, and it can be 1 eV narrower in an ionic crystal."], "structure": {"cell": {"a": 4.897, "c": 7.964}, "sites": [["Rb", "1a", 0, 0, 0], ["Rb", "1b", 0.5, 0.5, 0.2972], ["Na", "2c", 0.5, 0, 0.6833], ["Te", "1a", 0, 0, 0.4509], ["S", "1b", 0.5, 0.5, 0.8704]], "relaxed_in": "r²SCAN+rVV10", "starting_structure": "a calculated one from the Open Quantum Materials Database"}, "values": {"band_gap_eV": 2.85, "gap_type": "indirect", "valence_top_at": "Z", "conduction_bottom_at": "Γ", "least_direct_gap_eV": 2.88, "least_direct_gap_at": "Γ", "band_gap_with_spin_orbit_eV": 2.61, "gap_type_with_spin_orbit": "indirect, but nearly direct", "least_direct_gap_with_spin_orbit_eV": 2.63}, "ground_state": {"method": "r²SCAN+rVV10", "program": "dft", "energy_above_hull_meV_per_atom": 26, "band_gap_eV": 2.49, "band_gap_with_spin_orbit_eV": 2.28, "magnetic_order": "none"}, "run_times": {"this_property": ["HSE06 single point with band energies (6 atoms, 75 k-points, bands at 3 k-points): 13 s on 16 vCPUs (Intel Xeon).", "HSE06 single point (6 atoms, 32 k-points): 10 s on 16 vCPUs (Intel Xeon).", "HSE06+SOC single point (6 atoms, 32 k-points): 60 s on 16 vCPUs (Intel Xeon).", "Together these used 22 vCPU-minutes."]}}